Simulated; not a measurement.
{"title": "H₂O adding across the Si–N back bond (to *NH) of (*N)₂(*NH)SiF, on amorphous Si₃N₄ with 4.3 NH₂ and 4.3 NH per nm², at site 2", "sort": "addition across a back bond", "process": "chemical etching, by neutral molecules or atoms in a vacuum, with no ions, light or solvent", "equation": "(*N)₂(*NH)SiF + H₂O(g) → (*N)₂SiF(OH)···*NH₂", "notation": "A star marks an atom that is bound to the rest of the solid, a dot a dangling bond, and (g) one molecule or atom in the gas.", "surface": "amorphous Si₃N₄ with 4.3 NH₂ and 4.3 NH per nm². On the reacting Si atom, F took the place of NH₂. The values are those of this slab's site 2 alone, and a glass's other sites can differ widely, even with the same formula.", "molecules": ["H₂O, water"], "series": [{"series": "A molecule breaks one of a surface atom's bonds (the proton's relay: none; the surface: amorphous Si₃N₄ with 4.3 NH₂ and 4.3 NH per nm²; the site: 2; the bond: to *NH (a back bond); the atom's end groups: F; the atom's bonds to the solid: 3)", "what_changes": "the etchant", "here": "H₂O"}, {"series": "A molecule breaks one of a surface atom's bonds (the etchant: H₂O; the proton's relay: none; the surface: amorphous Si₃N₄ with 4.3 NH₂ and 4.3 NH per nm²; the site: 2; the atom's end groups: F; the atom's bonds to the solid: 3; the kind of bond: one to the solid)", "what_changes": "the bond", "here": "to *NH (a back bond)"}, {"series": "A molecule breaks one of a surface atom's bonds (the etchant: H₂O; the proton's relay: none; the surface: amorphous Si₃N₄ with 4.3 NH₂ and 4.3 NH per nm²; the site: 2; the bond: to *NH (a back bond); the atom's bonds to the solid: 3)", "what_changes": "the atom's end groups", "here": "F"}, {"series": "A molecule breaks one of a surface atom's bonds (the etchant: H₂O; the proton's relay: none; the atom's end groups: F; the atom's bonds to the solid: 3; the kind of bond: one to the solid)", "what_changes": "the surface and its site, and where an atom has unlike bonds the one that breaks", "here": "amorphous Si₃N₄ with 4.3 NH₂ and 4.3 NH per nm²; site 2; (*N)₂(*NH)SiF; bond to *NH (a back bond)"}, {"series": "A molecule breaks one of a surface atom's bonds (the etchant: H₂O; the proton's relay: none; the surface: amorphous Si₃N₄ with 4.3 NH₂ and 4.3 NH per nm²; the site: 2; the atom's end groups at first: F; the kind of bond: one to the solid; the earlier steps' gas: HF)", "what_changes": "the number of earlier steps on that atom, and where an atom has unlike bonds the one that breaks", "here": "0, (*N)₂(*NH)SiF, bond to *NH (a back bond)"}], "method": {"slab": "The slab was cut from a glass that learned NEP potentials quenched from the melt, and that r²SCAN+rVV10 relaxed to zero stress. Its lower part is held, and the cut bonds there are capped with H. The learned PET-MAD-S 1.6 annealed both the glass and the slab's top, and r²SCAN+rVV10 then chose among several forms. For this record DFT relaxed all but the 39 held atoms of the slab's 103 (Si₃₁N₄₅H₂₆F), in a periodic cell of 10.73 by 10.87 Å at 87° (1.16 nm²) that is 25 Å high. The cell's sides and the held atoms' places were set beforehand, with our DFT code, another plane-wave PAW code.", "dft": "Plane-wave PAW DFT in VASP 6.6.1, with a cutoff of 500 eV, the Γ point alone, Gaussian smearing of 0.01 eV and a dipole correction. Each gas is one molecule in a box, at the same cutoff. The PAW datasets are VASP's F_GW_new, H_GW, N_GW_new, O_GW_new and Si, whose projectors are applied in real space on slabs. Structures were converged on r²SCAN+rVV10's own forces, to 0.03 eV/Å unless a doubt says otherwise, by our optimiser, in which a learned potential only chooses the next point. Each energy is then a single point from a fresh start, with its total moment held at a whole number. Where a closed shell on a slab had orbitals that polarise easily, or a narrow gap, a start with opposed moments was tried too, and a triplet if that won, if the gap was narrow or, in r²SCAN+rVV10, if one atom had filled and empty levels close together. A molecule with a small gap was tried at other total moments. Other methods began from r²SCAN+rVV10's moments, and on a slab kept an open shell's total. The lowest state is given, and that search can miss a lower one. The values in HSE06-D3(BJ), rev-vdW-DF2 and RPBE are such single points on r²SCAN+rVV10's structures, and not those methods' own minima or saddles. RPBE has no dispersion term, so can put a state that dispersion binds, as it does a large adsorbed molecule, far too high. Short launches in RPBE start each run, seed its spins, and print the charges of r²SCAN+rVV10's orbitals, which they then hold still. Their energies and forces, of which VASP can warn, aren't used. HSE06's exact exchange is on VASP's coarser grid (PRECFOCK = Fast), which by an estimate puts about 1% of such cases off by 0.02 to 0.05 eV, or over 10% of a small value.", "search": "Paths were searched with the potential PET-MAD (PET-MAD-S 1.6, learned from r²SCAN without spin), with D3(BJ) added. From 1 choice of reacting atoms it relaxed 176 poses with the bonds half made, tried to climb from 11 of them to saddles, and drove the bonds from 16 other starts, and found 20 paths, repeats included. 6 of the lowest paths were then tried in DFT. The record gives one that runs downhill from the gas if there is one, and otherwise the lowest, preferring those without side reactions. Each saddle has a negative curvature in DFT, and was followed down on both sides. A lower path, or another reaction altogether, may exist. Any barrier between the gas and the path's start wasn't searched for in DFT. Beside those counts, a second search from 26 new starts, with another learned potential, offered DFT two further paths. The path that is given came from it. The lowest product was also sought by a second search, from new starts.", "zero_point_terms": "They are harmonic, from the vibrations of 10 atoms at and around the reacting bonds, with all the others held. DFT's are from central differences of 0.03 Å, which soften the turning of an X–H, so that a free H₂'s or HF's reads up to about 200i cm⁻¹. "}, "known_errors": ["Where 17 saddles from the same search were set against experiments, mostly for small molecules on silicon and metals, r²SCAN+rVV10's energy from the gas was off by 0.38 eV on average (70% of their mean size), and too low in 16. Against seven measured activation energies of eliminations from silanes, halodisilanes and germanes in the gas, r²SCAN+rVV10 with zero-point terms was off by 0.18 eV on average (8%), and missed our mark on the changes between like reactions (0.28 eV off, or about 100% of their mean size). On those molecules ωB97M-V (7%) and CCSD(T) (5%) met our marks. The highest step of one atom's removal didn't predict the measured activation energies of eight whole etches of Si and SiO₂, and missed our mark. Three of those, all by halogens or their atoms, had a stage for which no path to a stable product was found, and the other five were off by 0.8 eV on average (about 80%). These checks, and any counts of repeated searches, are from calculations in our DFT code, another code. The quickest 26 of 28 steps that were searched afresh in both codes had the same sort of outcome, though in one a search found only a part of the path. Their r²SCAN+rVV10 barriers and other energies differed by a mean 0.018 eV (under 2%), and by at most 0.05 eV but for two reaction energies (0.13 and 0.28 eV), whose searches probably found different products. The other 2 weren't compared.", "In a random 44 steps with a whole barrier, a harder search from another seed moved that by a mean 0.04 eV (3%), and lowered no highest saddle by over 0.05 eV, but in two it found only a barrier 0.3 or 0.5 eV (5 or 48%) higher. Of eight with a partial or stray path, it lowered one by 1.05 eV (75% of those barriers' mean). Of 11 with no barrier, it gave a saddle in one. ", "Energies are electronic ones, extrapolated to no smearing, with no zero-point, thermal or entropy terms and no spin–orbit coupling. They hold for this slab and coverage, and the slab's size wasn't varied for this case."], "doubts": ["This is one patch of 1.2 nm² of one glass, whose sites differ from each other and from other patches'. Its top has tetrahedra that share an edge, which may be unusually reactive.", "Some of these results are doubtful; see the notes after them."], "reacting_bonds": {"mechanism_searched": "The reacting Si atom gains OH, and its N gains H. The learned potential found no product in which those two stay apart, so they may keep a dative bond (···).", "site_and_mechanism": "directly", "bonds_to_form": ["Si62–O104", "N68–H105"], "bonds_to_break": ["O104–H105"], "bonds_free_to_break_or_stay": ["Si62–N68"]}, "outcome": "One saddle was found on the path.", "values": [{"quantity": "barrier", "definition": "The energy of the saddle less that of the adsorbed complex. The path itself starts 0.28 eV above the latter, and no barrier between those two was calculated.", "eV": {"r²SCAN+rVV10": 2.25, "HSE06-D3(BJ)": 2.34, "rev-vdW-DF2": 2.19, "RPBE": 2.28}, "agreement": "The slab's 3 methods with dispersion span 0.15 eV, or 7% of r²SCAN+rVV10's value.", "zero_point_term_to_add_eV": {"r²SCAN+rVV10": -0.1}}, {"quantity": "saddle's energy from the gas", "definition": "The energy of the saddle less that of the reactants apart. It's negative where the saddle lies below the gas's level.", "eV": {"r²SCAN+rVV10": 1.54, "HSE06-D3(BJ)": 1.67, "rev-vdW-DF2": 1.55, "RPBE": 2.06}, "agreement": "The slab's 3 methods with dispersion agree on the sign, and span 0.13 eV, or 8% of r²SCAN+rVV10's value. RPBE, without dispersion, has the same sign as r²SCAN+rVV10.", "zero_point_term_to_add_eV": {"r²SCAN+rVV10": 0.02}}, {"quantity": "reverse barrier, with further reactions", "definition": "The energy of the saddle less that of the path's end. It isn't that of the equation as written, since other bonds have changed too (in the path's end, Si46–N55 and N48–Si62 parted).", "eV": {"r²SCAN+rVV10": 4.06, "HSE06-D3(BJ)": 4.02, "rev-vdW-DF2": 3.85, "RPBE": 4.16}, "agreement": "The slab's 3 methods with dispersion span 0.21 eV, or 5% of r²SCAN+rVV10's value.", "zero_point_term_to_add_eV": {"r²SCAN+rVV10": -0.12}}, {"quantity": "adsorption energy", "definition": "The energy of the adsorbed complex less that of the reactants apart. It's negative where the gas binds, before it reacts. Only places near the reacting sites were searched.", "eV": {"r²SCAN+rVV10": -0.71, "HSE06-D3(BJ)": -0.67, "rev-vdW-DF2": -0.65, "RPBE": -0.22}, "agreement": "The slab's 3 methods with dispersion agree on the sign, and span 0.06 eV, or 8% of r²SCAN+rVV10's value. RPBE, without dispersion, has the same sign as r²SCAN+rVV10.", "zero_point_term_to_add_eV": {"r²SCAN+rVV10": 0.11}}, {"quantity": "reaction energy, with further reactions", "definition": "The energy of the path's end less that of the reactants apart. It's negative where the step releases energy. The product is the minimum in which this path ends, and may not be the lowest. It isn't that of the equation as written, since other bonds have changed too (in the path's end, Si46–N55 and N48–Si62 parted).", "eV": {"r²SCAN+rVV10": -2.52, "HSE06-D3(BJ)": -2.35, "rev-vdW-DF2": -2.31, "RPBE": -2.1}, "agreement": "The slab's 3 methods with dispersion agree on the sign, and span 0.21 eV, or 8% of r²SCAN+rVV10's value. RPBE, without dispersion, has the same sign as r²SCAN+rVV10.", "zero_point_term_to_add_eV": {"r²SCAN+rVV10": 0.14}}], "rate_constants": {"about": "log₁₀ of rates in s⁻¹ over one saddle at one site, by harmonic transition-state theory. Each takes its method's energies, and r²SCAN+rVV10's quantum vibrations of the atoms that the zero-point terms cover, with those under 50 cm⁻¹ raised to that. The spread is that of the methods with dispersion. It isn't the whole error, since tunnelling, other paths, anharmonic motion and the other atoms' entropy are left out. None is given where a barrier is too low for the theory, or from a molecule that the method binds by under 3kT. They haven't been checked against measurements, and aren't rates of growth or etching.", "tables": [{"of": "From the gas over the saddle. It's for a free site and an ideal gas at 1 Torr, and holds while adsorbed molecules mostly desorb again. None is given where they would mostly fill the site.", "rates": [{"celsius": 25, "log10_per_second": {"r²SCAN+rVV10": null, "HSE06-D3(BJ)": -26.2, "rev-vdW-DF2": -24.1, "RPBE": -32.8}}, {"celsius": 250, "log10_per_second": {"r²SCAN+rVV10": -13.0, "HSE06-D3(BJ)": -14.2, "rev-vdW-DF2": -13.0, "RPBE": -18.0}, "spread_in_decades": 1.2}, {"celsius": 600, "log10_per_second": {"r²SCAN+rVV10": -7.0, "HSE06-D3(BJ)": -7.7, "rev-vdW-DF2": -7.0, "RPBE": -10.0}, "spread_in_decades": 0.7}]}, {"of": "From the adsorbed complex over the saddle. The molecule can desorb instead, so this doesn't rank gases by how readily they react.", "rates": [{"celsius": 25, "log10_per_second": {"r²SCAN+rVV10": -24.0, "HSE06-D3(BJ)": -25.6, "rev-vdW-DF2": -23.1, "RPBE": -24.6}, "spread_in_decades": 2.5}, {"celsius": 250, "log10_per_second": {"r²SCAN+rVV10": -8.4, "HSE06-D3(BJ)": -9.3, "rev-vdW-DF2": -7.9, "RPBE": null}, "spread_in_decades": 1.4}, {"celsius": 600, "log10_per_second": {"r²SCAN+rVV10": -0.1, "HSE06-D3(BJ)": -0.6, "rev-vdW-DF2": 0.2, "RPBE": null}, "spread_in_decades": 0.8}]}]}, "states": {"about": "All of these are r²SCAN+rVV10's, unless a key names another method. An atom's number is its place in the cell, and a bonded neighbour is any atom within about 1.3 times the sum of the covalent radii, which at a saddle can be a mere contact. Energies count from the surface before the step, with any arriving gas far away. An imaginary wavenumber is from DFT's curvature along a direction that the optimiser's model gave, so its size is roughly a lower limit. Stiff vibrations are the harmonic ones above 1300 cm⁻¹, of the atoms around the reacting bonds alone. A slab's gap and edges are those of the whole thin slab at its k-points, surface states and underside included, so they aren't the material's own. Where a molecule has no bound empty level, its LUMO is a state of its box. The dipole is the whole cell's, and is positive where its positive end is on top. Bader's charges are from VASP's smooth valence density, in basins that critic2 found, and in tests lay up to 0.23 e from those of our DFT code (about 6% of Si's, and 10% of H's). ", "in_order": [{"state": "the surface before the step", "is": "a minimum", "lengths_Å": {"Si62–N68": 1.7}, "stiff_vibrations_per_cm": [3568], "bonded_neighbours_Å": {"Si62": "F103 1.61, N68 1.70, N56 1.78, N48 1.82", "N68": "H87 1.01, Si62 1.70, Si46 1.72"}, "bader_charges_e": {"Si62": 3.11, "N68": -1.97}, "gap_eV": {"r²SCAN+rVV10": 3.86, "HSE06-D3(BJ)": 4.55}, "band_edges_from_the_vacuum_eV": {"r²SCAN+rVV10": {"highest_filled": -4.74, "lowest_empty": -0.89}, "HSE06-D3(BJ)": {"highest_filled": -5.4, "lowest_empty": -0.85}}, "dipole_e_Å": 0.33, "angles_deg": {"Si62–N68–Si46": 111}}, {"state": "the arriving gas", "is": "a molecule of H₂O", "lengths_Å": {"O104–H105": 0.96}, "stiff_vibrations_per_cm": [1629, 3778, 3882], "bonded_neighbours_Å": {"O104": "H105 0.96, H106 0.96", "H105": "O104 0.96"}, "bader_charges_e": {"O104": -1.25, "H105": 0.62}, "homo_lumo_gap_eV": {"r²SCAN+rVV10": 7.19, "HSE06-D3(BJ)": 7.95}}, {"state": "the adsorbed complex", "is": "a minimum off the path, the lowest that was found with the gas whole, which may lie at another site", "energy_eV": -0.71, "lengths_Å": {"O104–H105": 0.98, "H105–N72": 1.96, "O104–H102": 2.01}, "stiff_vibrations_per_cm": [1672, 3440, 3509, 3652], "bonded_neighbours_Å": {"N72": "H90 1.01, Si69 1.75, Si59 1.77", "H102": "N100 1.02", "O104": "H106 0.97, H105 0.98", "H105": "O104 0.98"}, "bader_charges_e": {"N72": -1.93, "H102": 0.51, "O104": -1.31, "H105": 0.64, "sum over the atoms from the gas": -0.05}, "gap_eV": {"r²SCAN+rVV10": 3.95, "HSE06-D3(BJ)": 4.78}, "dipole_e_Å": -0.03}, {"state": "the path's start", "is": "a minimum", "energy_eV": -0.43, "lengths_Å": {"Si62–O104": 3.88, "N68–H105": 2.77, "O104–H105": 1.0, "Si62–N68": 1.69}}, {"state": "the saddle", "is": "a saddle", "energy_eV": 1.54, "lengths_Å": {"Si62–O104": 1.92, "N68–H105": 1.27, "O104–H105": 1.24, "Si62–N68": 1.79}, "angles_deg": {"H105–O104–Si62": 75, "N68–Si62–O104": 73, "O104–H105–N68": 125, "Si62–N68–H105": 79}, "imaginary_wavenumber_per_cm": 1213, "stiff_vibrations_per_cm": [1521, 1876, 3234, 3793], "bonded_neighbours_Å": {"Si62": "F103 1.65, N68 1.79, N56 1.81, N48 1.98, O104 1.92", "N68": "H87 1.03, H105 1.27, Si46 1.73, Si62 1.79", "O104": "H106 0.96, H105 1.24, Si62 1.92", "H105": "O104 1.24, N68 1.27"}, "bader_charges_e": {"Si62": 3.12, "N68": -1.86, "O104": -1.33, "H105": 0.58, "sum over the atoms from the gas": -0.14}, "gap_eV": {"r²SCAN+rVV10": 3.89, "HSE06-D3(BJ)": 4.49}, "dipole_e_Å": 0.4}, {"state": "the path's end", "is": "a minimum", "energy_eV": -2.52, "lengths_Å": {"Si62–O104": 1.64, "N68–H105": 1.02, "O104–H105": 3.0, "Si62–N68": 1.72}, "stiff_vibrations_per_cm": [3257, 3413, 3799], "bonded_neighbours_Å": {"Si62": "F103 1.61, O104 1.64, N56 1.69, N68 1.72", "N68": "H105 1.02, Si62 1.72, Si46 1.75", "O104": "H106 0.96, Si62 1.64", "H105": "N68 1.02"}, "bader_charges_e": {"Si62": 3.18, "N68": -1.95, "O104": -1.48, "H105": 0.42, "sum over the atoms from the gas": -0.38}, "gap_eV": {"r²SCAN+rVV10": 4.06, "HSE06-D3(BJ)": 4.66}, "dipole_e_Å": 0.32, "other_bonds_since_the_reactants": "Si46–N48 and N55–H87 formed, and Si46–N55, N48–Si62 and N68–H87 parted"}]}, "structures": {"about": "Positions in Å of the reacting groups and the atoms that hold them, with the vacuum along +z. The minima and saddles are r²SCAN+rVV10's. The slab is periodic in its plane, so two bonded atoms may be printed a cell apart.", "the path's start": "Si46 7.83 -0.55 11.52; N48 7.76 2.47 11.44; N56 4.73 1.26 12.19; Si62 6.44 1.71 12.45; N68 7.28 0.31 12.88; H87 7.68 0.14 13.79; F103 6.26 2.72 13.70; O104 8.62 0.74 15.49; H105 8.66 1.56 14.93; H106 8.10 0.99 16.26", "the saddle": "Si46 7.84 -0.51 11.44; N48 7.81 2.42 11.50; N56 4.72 1.33 12.33; Si62 6.40 1.85 12.76; N68 7.20 0.25 12.85; H87 6.46 -0.44 13.05; F103 6.27 3.38 13.37; O104 6.52 1.40 14.63; H105 7.31 0.63 14.05; H106 6.98 2.10 15.11", "the path's end": "Si46 7.72 0.43 11.25; N48 8.11 2.15 11.17; N56 4.55 1.11 12.35; Si62 5.81 1.00 13.47; N68 7.28 0.27 12.94; H87 8.00 -1.51 13.32; F103 6.09 2.51 13.97; O104 5.36 0.18 14.82; H105 8.05 0.57 13.53; H106 4.46 0.33 15.12"}, "notes_on_the_results": {"doubts": ["By the path's end, Si46–N55, N48–Si62 and N68–H87 parted too. The equation doesn't show that, and the energies include it."]}, "run_times": ["r²SCAN+rVV10 relaxation in VASP, with the learned potential PET-MAD choosing the steps (103 atoms): 428 s on 16 vCPUs (AMD EPYC).", "r²SCAN+rVV10 single point in VASP, after a rough start in RPBE, 12 runs (103 to 106 atoms): 160 to 257 s each on 32 vCPUs (AMD EPYC, Intel Xeon).", "search for the lowest product with the learned potential PET-MAD and D3(BJ), 2 runs (106 atoms): 515 to 630 s each on 16 vCPUs (AMD EPYC).", "search for the step's paths with the learned potential PET-MAD and D3(BJ) (106 atoms): 3,439 s on 16 vCPUs (AMD EPYC).", "starts for a second search with the learned potential PET-MAD and D3(BJ) (106 atoms): 511 s on 8 vCPUs (AMD EPYC).", "searches for saddles and their ends with a learned potential, and not DFT (106 atoms): 60 s on one shared H100.", "single points on a second search's paths with the learned potential PET-MAD and D3(BJ) (106 atoms): 124 s on 4 vCPUs (AMD EPYC).", "r²SCAN+rVV10 relaxation in VASP, with the learned potential PET-MAD choosing the steps, 8 runs (103 to 106 atoms): 152 to 517 s each on 32 vCPUs (AMD EPYC, Intel Xeon).", "r²SCAN+rVV10 relaxation of a molecule in VASP, with the learned potential PET-MAD choosing the steps (3 atoms): 79 s on 8 vCPUs (AMD EPYC).", "r²SCAN+rVV10 single point of a molecule in VASP, after a rough start in RPBE (3 atoms): 91 s on 8 vCPUs (AMD EPYC).", "r²SCAN+rVV10 search for saddles and their ends in VASP, with the learned potential PET-MAD choosing the steps (106 atoms): 4,590 s on 32 vCPUs (AMD EPYC).", "first guesses at the step's saddles with the learned potential PET-MAD and D3(BJ) (106 atoms): 405 s on 16 vCPUs (AMD EPYC).", "relaxations with a learned potential, and not DFT (106 atoms): 88 s on one shared H100.", "rev-vdW-DF2 single point of a molecule in VASP, after a rough start in RPBE (3 atoms): 38 s on 8 vCPUs (Intel Xeon).", "RPBE single point of a molecule in VASP, after a rough start in RPBE (3 atoms): 19 s on 8 vCPUs (Intel Xeon).", "HSE06-D3(BJ) single point of a molecule in VASP, after a rough start in RPBE (3 atoms): 25 s on 8 vCPUs (Intel Xeon).", "rev-vdW-DF2 single point in VASP, after a rough start in RPBE, 4 runs (103 to 106 atoms): 123 to 158 s each on 16 vCPUs (AMD EPYC).", "RPBE single point in VASP, after a rough start in RPBE, 4 runs (103 to 106 atoms): 98 to 119 s each on 16 vCPUs (AMD EPYC, Intel Xeon).", "HSE06-D3(BJ) single point in VASP, after a rough start in RPBE, 4 runs (103 to 106 atoms): 161 to 197 s each on 32 vCPUs (AMD EPYC, Intel Xeon).", "r²SCAN+rVV10 force constants by finite differences in VASP, 4 runs (103 to 106 atoms): 2,208 to 2,730 s each on 32 vCPUs (AMD EPYC, Intel Xeon).", "r²SCAN+rVV10 force constants by finite differences in VASP (3 atoms): 425 s on 8 vCPUs (Intel Xeon)."]}